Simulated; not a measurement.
{"formula": "Sc2Se2S", "space_group": "C2/m", "property": "refractive index and optical absorption", "method": {"name": "r²SCAN by independent particles, moved to HSE06's gap, without excitons, local fields, phonons or spin–orbit coupling", "program": "dft", "known_error": "In our tests on 54 crystals with direct gaps over 1.2 eV, it missed the refractive index measured below the gap by 3% on average, while Abbe numbers were about a quarter too high, and absorption near the edge was often only half the measured."}, "notes": ["The onsets share the error of HSE06's gap. In our tests on 150 semiconductors to which it gave 1 to 4 eV, HSE06 missed the measured gap by 0.3 eV on average, and was up to about 1 eV too narrow in ionic ones.", "Coordinates of k are in the reciprocal axes of the conventional cell."], "caution": "Some of these results are doubtful; see the notes after them.", "structure": {"cell": {"a": 6.526, "b": 11.458, "c": 6.487, "beta": 107.19}, "sites": [["Sc", "2a", 0, 0, 0], ["Sc", "2d", 0, 0.5, 0.5], ["Sc", "4g", 0, 0.3375, 0], ["Se", "8j", 0.2423, 0.164, 0.2519], ["S", "4i", 0.2745, 0, 0.7683]], "relaxed_in": "r²SCAN", "starting_structure": "a calculated one, made by putting other elements into a structure from the Materials Project or the Crystallography Open Database and relaxing it with the learned potential PET-OMat"}, "values": {"refractive_index_at_long_wavelengths": 2.77, "electronic_permittivity": 7.66, "refractive_index_at_589_nm": 3.16, "refractive_index_at_589_nm_by_polarisation": {"at 19° from c": 3.09, "along b": 3.16, "at 37° from a": 3.22}, "birefringence_at_long_wavelengths": 0.062, "birefringence_at_589_nm": 0.129, "abbe_number": null, "onset_of_direct_absorption_at_1_per_μm_eV": 2.49, "onset_above_band_gap_eV": 0.96, "onset_of_direct_absorption_at_10_per_μm_eV": 2.7, "direct_absorption_at_589_nm_per_μm": 0, "efficiency_of_an_ideal_solar_cell_0.5_μm_thick_by_direct_absorption_percent": 7.0}, "ground_state": {"method": "r²SCAN", "program": "dft", "energy_above_hull_meV_per_atom": 8, "magnetic_order": "none"}, "notes_on_the_results": {"notes": ["Every transition is moved up by 0.59 eV, which makes the least direct gap 2.37 eV, as in HSE06. The band gap in HSE06 is 1.53 eV, and without phonons nothing is absorbed between the two.", "The transition across r²SCAN's least direct gap, at the zone-boundary point k = (0.5, 0.5, −0.5), is weak: its Kane energy 2|p|²/m is 0.11 eV, as a mean over polarisations. The first transition at that point whose mean Kane energy is 1 eV or more lies 0.44 eV higher.", "Some polarisation reaches 1 per μm at 2.47 eV, and at 2.62 eV all of them do, a spread of 0.15 eV.", "Up to 9 eV, the mean ε₂, smoothed, has a peak of 11 at 3.2 eV.", "The mean index rises by 0.5996 from 656 to 486 nm, for an Abbe number of 3.6, which doesn't count, since the crystal absorbs at or near those wavelengths.", "Sunlight (AM1.5G) offers 28.0 mA/cm² above the band gap of 1.53 eV, of which a film 500 nm thick on a mirror, with no reflection at its front, absorbs 6.4. With only the radiative loss of a perfect absorber with that gap, a film's efficiency would be 7.0%. That counts only direct absorption. With so indirect a gap a real film also absorbs with a phonon's help, as silicon does, and could be far more efficient.", "Spin–orbit coupling, which is left out, narrows the band gap by 0.12 eV, but hardly changes the least direct one.", "The remaining notes are on the crystal's structure and ground state.", "At its size, the gap in r²SCAN is typically 20 to 40% too narrow, by our tests, and can be under half the real one."]}, "run_times": {"this_property": ["HSE06 single point with band energies (10 atoms, 80 k-points, bands at 2 k-points): 76 s on 16 vCPUs (AMD EPYC).", "r²SCAN single point with independent-particle optics, 2 runs (10 atoms, 80 k-points): 15 s (1 k-point for the optics, 38 empty bands) and 5.9 min (64 empty bands) on 4 vCPUs (AMD EPYC).", "Together these used 45 vCPU-minutes."]}}